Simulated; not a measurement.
{"formula": "Sr2Ir4Sn3Ge", "space_group": "P-4m2", "property": "Bader charges", "method": {"name": "r²SCAN, with Bader's analysis of the density", "program": "our DFT code", "known_error": "In our tests on over 100 crystals, our DFT code's and VASP's mean charges of an element differed by 0.01 e in the median, and by about 0.3 e at most, in perchlorates, where our DFT code's match a calculation with all the electrons."}, "notes": ["Sites are numbered by element in the order of the structure's list, and are given only where an element's atoms differ by 0.05 e or more.", "A Bader charge is not an oxidation state: in a salt it's usually smaller, and in an alloy it also counts how the atoms share the space.", "Our own script averages the atoms' charges, and gives any maximum of the density on a bond between two like atoms of a non-metal or metalloid to those atoms.", "Electrons between the atoms, as in an electride, count as an atom's unless the density has a maximum there.", "The values leave out spin–orbit coupling."], "structure": {"cell": {"a": 4.462, "c": 10.794}, "sites": [["Sr", "2g", 0, 0.5, 0.2502], ["Ir", "1a", 0, 0, 0], ["Ir", "1b", 0.5, 0.5, 0], ["Ir", "2g", 0, 0.5, 0.6223], ["Sn", "1c", 0.5, 0.5, 0.5], ["Sn", "2g", 0, 0.5, 0.8692], ["Ge", "1d", 0, 0, 0.5]], "relaxed_in": "r²SCAN", "starting_structure": "a calculated one from the Alexandria database"}, "values": {"mean_charges_e": {"Sr": 1.43, "Ir": -1.19, "Sn": 0.54, "Ge": 0.25}, "charges_of_unlike_sites_e": {"Ir1": -1.0, "Ir2": -1.0, "Ir3": -1.37, "Sn1": 0.65, "Sn2": 0.49}, "mean_basin_volumes_Å3": {"Sr": 18.2, "Ir": 25.6, "Sn": 19.6, "Ge": 17.4}}, "ground_state": {"method": "r²SCAN", "program": "our DFT code", "energy_above_hull_meV_per_atom": 54, "magnetic_order": "none"}, "run_times": {"this_property": ["Our DFT code, r²SCAN single point with Bader charges (10 atoms, 384 k-points): 36 s on 4 vCPUs (AMD EPYC)."]}}